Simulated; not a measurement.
{"material": "amorphous Al₄₆Hf₃₂Si₂₂ oxide", "nominal_atomic_percent": {"Al": 16.61, "Hf": 11.55, "O": 63.9, "Si": 7.94}, "how_its_cells_were_made": "The learned potential PET-MAD-S 1.6 cooled 6 melts of about 99 atoms (starting temperature 4000 to 4400 K) at 88 to 97 K/ps, with its pressure corrected to DFT's, to 45% of their starting temperature, and then to 300 K in a few ps. VASP, in r²SCAN+rVV10 without spin, then relaxed each glass's atoms and volume at 0 K. Springs kept the hot anions from pairing. So fast a quench leaves more disorder than a real glass has, and the composition may really crystallise or unmix.", "cell": "Number 2 of 6. One cell's values scatter about the glass's.", "atoms_in_the_cell": {"Al": 16, "Hf": 12, "O": 64, "Si": 8}, "structure": {"method": "A learned potential's quench, last relaxed in r²SCAN+rVV10 by our DFT code.", "cubic_cell_side_angstrom": 10.465, "positions_angstrom": {"Al": [[9.88, 7.26, 7.58], [1.67, 2.38, 10.04], [5.48, 7.06, 1.53], [0.77, 0.68, 1.94], [6.08, 3.58, 9.19], [7.11, 4.7, 2.87], [4.01, 1.71, 7.78], [6.39, 0.56, 8.43], [1.88, 7.35, 9.39], [5.16, 6.08, 9.07], [7.88, 1.82, 1.95], [2.0, 2.99, 2.86], [4.99, 2.49, 2.46], [8.65, 9.18, 1.88], [7.83, 5.19, 7.77], [5.07, 6.13, 4.62]], "Hf": [[10.11, 8.04, 4.38], [7.17, 8.06, 6.57], [0.04, 6.05, 1.84], [4.22, 8.85, 8.48], [2.56, 8.03, 2.1], [7.24, 8.31, 9.72], [5.52, 10.18, 1.4], [9.47, 2.06, 6.97], [1.18, 10.34, 8.37], [9.03, 0.73, 10.01], [1.23, 5.15, 4.73], [4.63, 9.72, 5.08]], "O": [[1.35, 7.06, 0.65], [8.43, 5.17, 1.64], [8.03, 4.03, 4.13], [6.57, 3.23, 2.02], [10.14, 5.0, 10.39], [9.19, 8.15, 6.19], [6.01, 6.13, 2.99], [9.46, 0.44, 1.84], [1.56, 5.78, 8.59], [8.55, 9.35, 3.79], [1.54, 2.15, 1.36], [6.18, 6.68, 10.42], [8.79, 1.06, 5.47], [9.7, 5.93, 4.44], [4.37, 8.45, 1.34], [10.34, 3.93, 5.64], [4.85, 0.13, 7.35], [1.63, 9.65, 1.96], [0.57, 8.26, 8.41], [3.19, 8.36, 4.15], [8.24, 3.71, 6.76], [3.79, 6.07, 1.43], [7.22, 0.77, 0.66], [0.92, 1.16, 6.48], [3.04, 0.43, 5.32], [3.65, 3.64, 2.14], [6.03, 4.93, 8.03], [6.98, 8.52, 1.46], [0.62, 0.75, 10.14], [4.53, 1.33, 1.29], [1.19, 1.46, 3.66], [4.69, 2.07, 4.12], [9.6, 7.75, 2.31], [7.77, 5.96, 6.09], [9.75, 5.44, 7.83], [1.12, 7.08, 5.82], [2.53, 9.16, 9.45], [1.29, 6.86, 3.3], [3.65, 6.97, 9.18], [5.18, 9.91, 3.31], [7.37, 9.55, 8.05], [3.25, 8.52, 6.68], [5.6, 9.74, 9.74], [5.76, 7.56, 8.05], [7.75, 4.26, 9.56], [2.59, 1.45, 8.75], [5.38, 2.03, 8.85], [2.61, 3.6, 4.52], [8.2, 7.09, 8.38], [5.58, 7.67, 5.33], [5.25, 4.44, 4.81], [0.89, 4.42, 2.81], [3.3, 6.09, 5.21], [9.0, 2.69, 0.79], [2.36, 4.03, 10.37], [4.89, 4.46, 10.21], [8.91, 9.21, 10.45], [7.86, 1.69, 8.54], [6.73, 9.93, 5.54], [0.78, 9.6, 4.77], [3.99, 2.94, 6.63], [9.75, 0.31, 8.13], [0.38, 3.14, 8.75], [7.25, 1.08, 3.36]], "Si": [[2.66, 7.57, 5.51], [0.39, 4.77, 8.84], [4.17, 3.26, 5.08], [8.78, 4.71, 5.37], [3.6, 4.58, 0.77], [8.73, 4.22, 0.36], [7.83, 0.17, 4.55], [1.47, 0.58, 5.04]]}}, "density": {"method": "The volume that VASP's r²SCAN+rVV10 gave after the learned potential's quench.", "known_error": "It was 4% from the measured density (root mean square) in 45 oxide glasses and dense films.", "g_per_cm3": 5.54}, "thermal_conductivity": {"method": "Calculated by the harmonic theory of Allen and Feldman, in r²SCAN+rVV10 without spin, by our plane-wave PAW DFT code. That relaxed the cell's atoms again at its volume, to 0.003 eV/Å, and found its force constants by perturbation theory, at 500 eV and Γ. They were interpolated to 4×4×4 wavevectors, with the long-ranged forces of the Born charges. A mode's diffusivity sums its couplings to the others by the heat flux, and we gave that sum's delta function a Gaussian's standard deviation of 1.4 meV, which is four spacings of the lower half of the modes. The modes have Bose–Einstein statistics, and the structure is frozen at every temperature. Anharmonicity, the long free paths of sound waves, any electrons' heat and a film's interfaces are left out.", "known_error": "It usually reads low, and it failed its check on films. For about 55 bulk oxide glasses at room temperature, it gave a median 0.8 of the measured value, and 0.65 to 1.1 for eight in ten. About a quarter of those were measured as diffusivities, which we multiplied by our own heat capacities. For 19 oxide and nitride films the median was 0.8 too, but that range was 0.5 to 1.6, and it predicted the changes between one laboratory's films no better than assuming none. In–Zn and In–Ga–Zn oxides read 0.45 to 0.75, and no oxide of Hf or Zr could be checked. Other temperatures are nearly unchecked, and the cold values can be much lower still, as Si₃N₄'s was at 100 K.", "at_300_k_w_per_m_k": 0.888, "along_x_y_and_z_at_300_k_w_per_m_k": [0.919, 0.841, 0.905], "by_temperature_w_per_m_k": {"100 K": 0.375, "150 K": 0.557, "200 K": 0.7, "250 K": 0.808, "300 K": 0.888, "400 K": 0.994, "500 K": 1.06, "600 K": 1.09}}, "dielectric_response": {"method": "Perturbation theory in r²SCAN+rVV10 by our DFT code, on a shifted 2×2×2 mesh, with the ions' part from the harmonic modes at Γ. One soft mode can dominate that part in a cell.", "known_error": "These weren't themselves checked against measurements. In 356 oxide cells both constants were a median 2% above those of a method in VASP, whose static constant erred by about 25% against measured oxides. That one was 1.6 to 1.8 times too high for five of nine films with much La or Zr, and only 0.4 to 0.6 of the four highest measured constants, those of Nb₂O₅, SrTa₂O₆, LaLuO₃ and a bismuth borate.", "electronic_dielectric_constant": 3.31, "static_dielectric_constant": 10.9, "mean_born_charges_e": {"Al": 2.94, "Hf": 4.57, "O": -2.03, "Si": 3.47}}, "run_times": ["r²SCAN+rVV10 relaxation, perturbation theory with a field and Allen–Feldman sums in our DFT code (100 atoms): 508 s on 16 vCPUs (AMD EPYC)."]}